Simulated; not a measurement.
{"fragment": "H2", "formula": "H2", "face": "RhAl(110)", "about": "Part of a network of reactions for the thermal atomic layer deposition of RhAl on itself. The slab was cut from the crystal at rev-vdW-DF2's lattice (a = 2.990 Å), and is 6.4 Å thick, with its lowest 50% of atoms held and Al and Rh outermost. In rev-vdW-DF2 it had the lowest surface energy of 8 endings of 5 low-index faces that aren't polar, each in its smallest cell, at chemical potentials midway between those of the film's equilibria with its two neighbouring solids. In rev-vdW-DF2's tests of this slab with Cl, CO and an adatom, a finer k-mesh than the energies' moved an energy of adsorption by up to 0.04 eV (2.3%), a wider cell (where the site was the same) by 0.009 eV (0.5%), and more held layers by 0.06 eV (3.7%), where the percentages are of those energies' mean size.", "method": "Plane-wave PAW DFT. rev-vdW-DF2 made the structures and vibrations, from starts that learned potentials proposed, and r²SCAN+rVV10, optB88-vdW and RPBE are single points on those structures. optB88-vdW is close kin to rev-vdW-DF2, so their agreement shows little, and RPBE has no dispersion, so it binds large fragments too weakly. A star marks what is adsorbed. Each fragment is alone in its cell on a clean face, where a film that grows is crowded and rough. Energies are electronic, with no zero-point energy unless they say so. The slab is Al32Rh32, with its lowest 32 atoms held, in a cell of 1.01 nm² by 22.5 Å, with a dipole correction. Its k-mesh is 2×2 shifted for structures and 3×3 for energies, which are extrapolated from a Gaussian smearing of 0.2 eV. Each energy had a search for lower electronic states. rev-vdW-DF2's also tested for a magnet, and the other methods have spin only where it found one. Free molecules and solids were relaxed in rev-vdW-DF2 too, in cells and meshes of their own, and each method has one cutoff for them and the slab. Atoms count as bonded within 1.22 times the sum of their covalent radii plus 0.1 Å, and hollows of different stacking aren't told apart. Wavenumbers are with the slab held still, so by the reduced mass the stretch of a bond to one of its atoms is too low, by up to about half where that atom is much the lighter.", "search": "The learned potential PET-MAD relaxed 40 starts, which were made by bringing the free molecule down onto the face, and as that could put its centre on the slab, 24 more that were docked. It then tried 16 changes to the lowest. Another learned potential relaxed 48 more starts. DFT relaxed 3 of the proposed structures.", "known_errors": ["Against 9 binding energies of H, O and small molecules on Ru, Rh and Ir, derived from measurements, the mean absolute error was 0.33 eV (29% of the mean size) in rev-vdW-DF2, 0.49 (43%) in r²SCAN+rVV10, 0.33 (29%) in optB88-vdW and 0.29 (25%) in RPBE. In rev-vdW-DF2, all of them were too strong. RPBE's error is mostly that of NH₃ and two alkanes, which it binds too weakly or not at all. In rev-vdW-DF2, 7 differences between them of over 0.2 eV (0.61 on average) were 25% off, and 100% had the right sign. So rev-vdW-DF2 missed our pass mark (0.2 eV and 25%, with differences under 50% off and 85% right in sign). Trends between faces are barely tested. No measured case had a halogen, a precursor or a large ligand, or was on Mo or a compound.", "A random 75 early fragments were searched again, about three times as hard and from another seed. In rev-vdW-DF2 that found a state over 0.1 eV lower (3% of a mean formation energy) in 6 of them, by at most 0.8 eV. The larger ones among them had had about 50 to 65 starts on PET-MAD, where later ones have 112."], "first_starts_that_became_something_else_on_PET-MAD": {"2 H*": 6}, "adsorption_energy_eV": {"reaction": "H2(g) → H2*", "rev-vdW-DF2": -0.52, "r²SCAN+rVV10": -0.71, "optB88-vdW": -0.41, "RPBE": -0.3, "range": "0.41 eV, 85% of their mean size (0.30 eV without RPBE)", "signs": "agree"}, "desorption": {"about": "Whole, by detailed balance with an ideal gas, assuming that every collision sticks with no barrier, on 15 sites a nm². It may react sooner. The adsorbate's atoms vibrate harmonically on a rigid slab, with imaginary modes and those under 50 cm⁻¹ raised to that, which understates the entropy of what is loosely bound.", "°C": [200, 300, 400], "rev-vdW-DF2_zero_point_change_on_adsorbing_eV": 0.09, "free_energy_of_adsorption_at_10_Pa_eV": {"rev-vdW-DF2": [0.44, 0.63, 0.83], "r²SCAN+rVV10": [0.24, 0.44, 0.63], "optB88-vdW": [0.54, 0.74, 0.93], "RPBE": [0.65, 0.85, 1.04]}, "log10_rate_constant_per_s": {"rev-vdW-DF2": [9.4, 10.3, 10.9], "r²SCAN+rVV10": [7.3, 8.5, 9.4], "optB88-vdW": [10.5, 11.2, 11.6], "RPBE": [11.7, 12.1, 12.5], "range": [4.4, 3.6, 3.1], "range_without_RPBE": [3.2, 2.7, 2.2]}}, "in_rev-vdW-DF2": {"bonded": "H to 1 Rh (×2)", "bonds_to_the_slab_Å": {"H1–Rh(s)": [1.7], "H2–Rh(s)": [1.7]}, "own_bonds_Å": {"H1–H2": 0.94}, "bader_charge_e": -0.04, "bader_charges_e": {"H1": -0.02, "H2": -0.02}, "work_function_eV": {"clean": 5.05, "with_it": 4.83}, "d_band_centre_of_the_bonded_atoms_when_clean_eV": -1.61, "largest_move_of_a_slab_atom_Å": 0.15, "wavenumbers_cm-1": "157 389 397 819 1705 2250", "poses_and_their_eV_above_it_on_the_structures_mesh": [["H to 1 Rh (×2)", 0.0], ["no bond to the slab", 0.43]], "structure_Å": "H1 0.00 0.00 1.59; H2 0.77 -0.54 1.59; Rh(s) 0.38 -0.27 -0.04"}, "run_times": ["a search for a fragment's poses with the learned potential PET-MAD (66 atoms): 281 s on 16 vCPUs (Intel Xeon).", "relaxations with a learned potential, and not DFT (66 atoms): 3 s on one shared H100.", "rev-vdW-DF2 relaxation of a slab, 4 runs (64 to 66 atoms): 21 to 97 s each on 16 vCPUs (AMD EPYC).", "rev-vdW-DF2 single point on a slab, with a search for lower electronic states, 3 runs (64 to 66 atoms): 12 to 243 s each on 16 vCPUs (AMD EPYC).", "r²SCAN+rVV10 single point on a slab, with a search for lower electronic states, 2 runs (64 to 66 atoms): 55 to 58 s each on 16 vCPUs (AMD EPYC).", "optB88-vdW single point on a slab, with a search for lower electronic states, 2 runs (64 to 66 atoms): 19 s each on 16 vCPUs (AMD EPYC).", "RPBE single point on a slab, with a search for lower electronic states, 2 runs (64 to 66 atoms): 16 s each on 16 vCPUs (AMD EPYC).", "rev-vdW-DF2 force constants of an adsorbate by finite differences in the DFT code (66 atoms): 292 s on 16 vCPUs (AMD EPYC)."]}